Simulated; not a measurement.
{"formula": "Pd2Sn", "space_group": "Pnma", "property": "surface energy and work function", "of": {"face": "(1 0 1)", "termination": "Pd, with Sn at 0.33 Å and 2 Pd at 0.59 Å beneath it as cut"}, "method": {"name": "r²SCAN on a slab", "program": "dft", "known_error": "In our r²SCAN tests, work functions were 0.2 eV too low on average and up to 0.7 (37 faces of 16 crystals), and five elements' mean surface energies within 21% of measurement; compounds' are untested."}, "notes": ["The surface stress is rough: in our test on one face of a metal, it went from 0.8 to 1.9 N/m with the mesh and the thickness.", "The cut breaks 27.8 Pd–Pd (2.93 to 3.14 Å) and 23.2 Pd–Sn (2.68 to 2.97 Å) bonds per nm², for the two new faces together.", "The slab is bare and stoichiometric. A learned potential (PET-OMat) chose its cut and starting positions, from which r²SCAN relaxed it. A reconstruction may have been missed, and no other thickness was tried.", "The values leave out spin–orbit coupling."], "structure": {"cell": {"a": 5.701, "b": 4.335, "c": 8.16}, "sites": [["Pd", "4c", 0.0479, 0.25, 0.2079], ["Pd", "4c", 0.1718, 0.25, 0.5603], ["Sn", "4c", 0.205, 0.25, 0.8881]], "relaxed_in": "r²SCAN", "starting_structure": "a calculated one from the Materials Project", "slab": {"atoms": 36, "thickness_A": 14.0, "surface_cell": {"a": 4.33, "b": 9.95, "gamma": 90.0}}}, "values": {"surface_energy_J_per_m2": 1.21, "work_function_eV": 4.55, "tensile_surface_stress_averaged_over_directions_N_per_m": 1.5, "outer_atoms_move_out_from_slab_middle_A": {"Pd": -0.26}}, "ground_state": {"method": "r²SCAN", "program": "dft", "energy_above_hull_meV_per_atom": 0, "magnetic_order": "none"}, "notes_on_the_results": {"notes": ["Another cut of this face gives 1.14 J/m²."]}, "run_times": {"this_property": ["The learned potential PET-OMat, first guess at the structure, which DFT may not use (12 atoms): 11 s on 4 vCPUs (AMD EPYC).", "The learned potential PET-OMat, screening and relaxations of candidate slabs, 3 runs (at most 112 atoms): from 32 s (1 face) to 3.5 min (14 faces) on 16 vCPUs, summing to 4.8 min.", "r²SCAN relaxation in a fixed cell, 5 runs (cell with vacuum): from 30 s (24 atoms, 45 k-points, 5 steps) to 61 s (36 atoms, 36 k-points, 5 steps) on 16 vCPUs (AMD EPYC), summing to 3.7 min.", "r²SCAN single point, 8 runs: from 18 s (12 atoms, 1,040 k-points) to 63 s (24 atoms, 130 k-points, cell with vacuum) on 16 vCPUs, summing to 5.0 min.", "Together these used 3.6 vCPU-hours.", "These runs were for 5 cuts of its faces together."]}}